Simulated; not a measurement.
{"material": "monolayer WSe₂ on In(001)", "family": "contacts to monolayer semiconductors", "design": {"channel": "WSe2", "contact": "In", "face": "(001)"}, "system": "monolayer WSe₂ on In(001)", "channel": "WSe₂", "contact": "In", "contact_structure": "body-centred tetragonal", "contact_face": "(001)", "method": "One unstrained sheet on a slab of the contact, relaxed in r²SCAN+rVV10 by our DFT code, with 0.1 eV of Gaussian smearing, from a structure that the learned potential PET-MAD had chosen and relaxed. The free sheet's HSE06 band edges, with spin–orbit shifts from r²SCAN in VASP, are placed by the electrostatic potential at the sheet's innermost atoms. The values are the cells' weighted mean.", "check_against_measurements": {"summary": "Against published spectra of 18 monolayers on clean conductors (such as those of Bruix et al.), hole barriers were 0.20 eV off (root mean square, and 0.64 at worst), and the change from one channel to another 0.13 eV off, while three monolayer transistors' electron barriers (Xing et al. and Liu et al.) were 0.16 to 0.63 eV under the calculated ones. The change from one contact to another is much less sure: in those spectra it was 0.23 eV off, no better than predicting no change (0.20), and in devices, mostly of thicker flakes that were calculated as one sheet, it was 0.34 eV off against 0.42, a gain that rests on one laboratory's series, with only 5 of 14 large calculated changes measured at half their size or more. One more measured contact gave no result, as its relaxation didn't settle. A later comparison, with one spectrum each of MoSSe, WSSe, PtTe₂, phosphorene, arsenene and PbI₂ (such as that of Sakano et al.), was worse: their hole barriers were 0.38 eV off (0.73 for phosphorene), and a change of channel 0.41 eV, against 0.73 for predicting none. Beyond those, only the dichalcogenides of Mo and W, PtSe₂, InSe and GaSe were compared. The other properties, the metallic compounds and most of the other contacts weren't.", "properties": {"electron barrier": {"bar": "missed, with an error of 0.23 eV in a change of contact in spectra, against 0.20 for predicting no change, though it met the bar in devices and, over all the spectra, for a change of channel", "least_change_taken_as_resolved": "0.45 eV"}, "hole barrier": {"bar": "missed, with an error of 0.23 eV in a change of contact in spectra, against 0.20 for predicting no change, though it met the bar in devices and, over all the spectra, for a change of channel", "least_change_taken_as_resolved": "0.45 eV"}}, "failed": {"a barrier's change between two contacts, against spectra": "an error in a change of 0.23 eV, against a bar of 0.40 and 0.20 for predicting no change, though it beat that against devices"}}, "limits": "This is an ideal, clean and static contact to an undoped sheet, unlike a metal that is evaporated straight onto one. The free sheet's edges are moved rigidly, which leaves out the contact's screening of the gap and the mixing of their states. Barriers read from transistors can be far lower. Only pure Fe, Co and Ni have spin, and no charge density wave is looked for, though a contact's free top layer can relax into one. The sheet can shift one thin slab's work function by up to about 0.3 eV.", "definitions": "The electron barrier is the sheet's conduction edge less the Fermi level, and the hole barrier the Fermi level less its valence edge. The spacing is between the two facing planes of atoms. The work of separation parts the two without letting either relax.", "free_sheet": {"structure": "2H", "lattice_A": [3.299, 3.299], "ionisation_energy_eV": 5.229, "electron_affinity_eV": 3.48}, "values": {"electron_barrier_eV": 0.665, "hole_barrier_eV": 1.085, "work_function_of_slab_underside_eV": 4.05, "vacuum_level_change_on_adding_sheet_eV": 0.113, "rigid_work_of_separation_J_per_m2": 0.375, "spacing_between_outer_planes_A": 3.363}, "cells": [{"contact_thickness": "4 planes", "contact_strains": [0.0276, -0.0292], "area_A2": 113.09, "weight": 0.5, "values": {"electron_barrier_eV": 0.657, "hole_barrier_eV": 1.092, "work_function_of_slab_underside_eV": 4.05, "vacuum_level_change_on_adding_sheet_eV": 0.106, "rigid_work_of_separation_J_per_m2": 0.363, "spacing_between_outer_planes_A": 3.381}, "largest_force_eV_per_A": 0.03, "structure_from_learned_potential": {"cell_A": [[-9.896, 0.0, 0.0], [3.299, -11.427, 0.0], [0.0, 0.0, 28.121]], "symbols": ["W", "Se", "Se", "W", "Se", "Se", "W", "Se", "Se", "W", "Se", "Se", "W", "Se", "Se", "W", "Se", "Se", "W", "Se", "Se", "W", "Se", "Se", "W", "Se", "Se", "W", "Se", "Se", "W", "Se", "Se", "W", "Se", "Se", "In", "In", "In", "In", "In", "In", "In", "In", "In", "In", "In", "In", "In", "In", "In", "In", "In", "In", "In", "In", "In", "In", "In", "In", "In", "In", "In", "In", "In", "In", "In", "In", "In", "In", "In", "In", "In", "In", "In", "In", "In", "In", "In", "In"], "positions_A": [[-11.671, -14.754, 19.45], [-11.674, -12.852, 21.119], [-11.67, -12.85, 17.79], [-13.325, -11.901, 19.452], [-13.324, -9.996, 21.12], [-13.324, -9.996, 17.791], [-14.974, -9.042, 19.452], [-14.972, -7.137, 21.118], [-14.968, -7.138, 17.789], [-8.374, -14.753, 19.451], [-8.373, -12.851, 21.121], [-8.372, -12.85, 17.787], [-10.023, -11.9, 19.454], [-10.024, -9.994, 21.12], [-10.022, -9.995, 17.798], [-11.677, -9.042, 19.454], [-11.674, -7.138, 21.12], [-11.672, -7.137, 17.793], [-13.322, -6.183, 19.452], [-13.322, -4.28, 21.119], [-13.319, -4.28, 17.786], [-5.077, -14.754, 19.452], [-5.076, -12.852, 21.121], [-5.076, -12.854, 17.787], [-6.726, -11.899, 19.452], [-6.725, -9.995, 21.121], [-6.725, -9.994, 17.79], [-8.373, -9.043, 19.454], [-8.373, -7.136, 21.119], [-8.374, -7.138, 17.797], [-10.026, -6.183, 19.453], [-10.023, -4.28, 21.12], [-10.022, -4.281, 17.791], [-6.722, -6.183, 19.45], [-6.723, -4.28, 21.117], [-6.723, -4.278, 17.79], [1.204, -7.297, 14.569], [0.278, -10.363, 14.542], [-0.027, 0.005, 14.49], [-0.861, -3.136, 14.516], [-1.765, -6.273, 14.5], [-2.745, -9.402, 14.496], [-3.858, -2.039, 14.489], [-4.719, -5.165, 14.465], [-5.705, -8.287, 14.481], [-6.928, -1.111, 14.48], [-7.758, -4.227, 14.511], [2.249, -9.35, 11.954], [-1.949, -1.039, 11.954], [-8.847, -2.078, 11.954], [0.15, -5.194, 11.954], [-0.75, -8.311, 11.954], [-4.948, 0.0, 11.954], [-2.849, -4.155, 11.954], [-3.749, -7.272, 11.954], [-4.648, -10.388, 11.954], [-5.848, -3.116, 11.954], [-6.748, -6.233, 11.954], [0.0, 0.0, 9.498], [-0.9, -3.116, 9.498], [-7.797, -4.155, 9.498], [1.2, -7.272, 9.498], [0.3, -10.388, 9.498], [-3.898, -2.078, 9.498], [-1.799, -6.233, 9.498], [-2.699, -9.35, 9.498], [-6.897, -1.039, 9.498], [-4.798, -5.194, 9.498], [-5.698, -8.311, 9.498], [-8.847, -2.078, 7.0], [0.15, -5.194, 7.0], [-6.748, -6.233, 7.0], [2.249, -9.35, 7.0], [-1.949, -1.039, 7.0], [-2.849, -4.155, 7.0], [-0.75, -8.311, 7.0], [-4.948, 0.0, 7.0], [-5.848, -3.116, 7.0], [-3.749, -7.272, 7.0], [-4.648, -10.388, 7.0]]}, "structure_after_dft": {"cell_A": [[-9.896, 0.0, 0.0], [3.299, -11.427, 0.0], [0.0, 0.0, 28.121]], "symbols": ["W", "Se", "Se", "W", "Se", "Se", "W", "Se", "Se", "W", "Se", "Se", "W", "Se", "Se", "W", "Se", "Se", "W", "Se", "Se", "W", "Se", "Se", "W", "Se", "Se", "W", "Se", "Se", "W", "Se", "Se", "W", "Se", "Se", "In", "In", "In", "In", "In", "In", "In", "In", "In", "In", "In", "In", "In", "In", "In", "In", "In", "In", "In", "In", "In", "In", "In", "In", "In", "In", "In", "In", "In", "In", "In", "In", "In", "In", "In", "In", "In", "In", "In", "In", "In", "In", "In", "In"], "positions_A": [[-11.665, -14.75, 19.452], [-11.669, -12.848, 21.12], [-11.67, -12.845, 17.784], [-13.321, -11.897, 19.457], [-13.323, -9.993, 21.124], [-13.324, -9.992, 17.79], [-14.97, -9.037, 19.458], [-14.966, -7.131, 21.122], [-14.966, -7.132, 17.784], [-8.367, -14.749, 19.451], [-8.37, -12.848, 21.119], [-8.371, -12.844, 17.778], [-10.02, -11.896, 19.456], [-10.022, -9.992, 21.124], [-10.023, -9.989, 17.794], [-11.674, -9.039, 19.461], [-11.671, -7.132, 21.123], [-11.67, -7.136, 17.789], [-13.317, -6.179, 19.455], [-13.315, -4.274, 21.117], [-13.314, -4.275, 17.778], [-5.071, -14.752, 19.454], [-5.074, -12.849, 21.12], [-5.074, -12.849, 17.781], [-6.722, -11.894, 19.454], [-6.721, -9.992, 21.122], [-6.724, -9.988, 17.784], [-8.371, -9.039, 19.46], [-8.369, -7.132, 21.123], [-8.37, -7.134, 17.794], [-10.021, -6.181, 19.458], [-10.02, -4.275, 21.119], [-10.018, -4.28, 17.782], [-6.718, -6.18, 19.457], [-6.718, -4.274, 21.119], [-6.718, -4.276, 17.785], [1.206, -7.286, 14.411], [0.29, -10.375, 14.421], [-0.017, 0.0, 14.402], [-0.872, -3.129, 14.406], [-1.779, -6.245, 14.403], [-2.712, -9.368, 14.398], [-3.869, -2.057, 14.409], [-4.76, -5.177, 14.403], [-5.696, -8.304, 14.396], [-6.908, -1.068, 14.39], [-7.774, -4.189, 14.41], [2.249, -9.35, 11.928], [-1.949, -1.039, 11.928], [-8.847, -2.078, 11.928], [0.15, -5.194, 11.928], [-0.75, -8.311, 11.928], [-4.948, 0.0, 11.928], [-2.849, -4.155, 11.928], [-3.749, -7.272, 11.928], [-4.648, -10.388, 11.928], [-5.848, -3.116, 11.928], [-6.748, -6.233, 11.928], [0.0, 0.0, 9.541], [-0.9, -3.116, 9.541], [-7.797, -4.155, 9.541], [1.2, -7.272, 9.541], [0.3, -10.388, 9.541], [-3.898, -2.078, 9.541], [-1.799, -6.233, 9.541], [-2.699, -9.35, 9.541], [-6.897, -1.039, 9.541], [-4.798, -5.194, 9.541], [-5.698, -8.311, 9.541], [-8.847, -2.078, 7.089], [0.15, -5.194, 7.089], [-6.748, -6.233, 7.089], [2.249, -9.35, 7.089], [-1.949, -1.039, 7.089], [-2.849, -4.155, 7.089], [-0.75, -8.311, 7.089], [-4.948, 0.0, 7.089], [-5.848, -3.116, 7.089], [-3.749, -7.272, 7.089], [-4.648, -10.388, 7.089]]}}, {"contact_thickness": "5 planes", "contact_strains": [0.0276, -0.0292], "area_A2": 113.09, "weight": 0.5, "values": {"electron_barrier_eV": 0.673, "hole_barrier_eV": 1.077, "work_function_of_slab_underside_eV": 4.051, "vacuum_level_change_on_adding_sheet_eV": 0.12, "rigid_work_of_separation_J_per_m2": 0.387, "spacing_between_outer_planes_A": 3.346}, "largest_force_eV_per_A": 0.018, "structure_from_learned_potential": {"cell_A": [[-9.896, 0.0, 0.0], [3.299, -11.427, 0.0], [0.0, 0.0, 30.642]], "symbols": ["W", "Se", "Se", "W", "Se", "Se", "W", "Se", "Se", "W", "Se", "Se", "W", "Se", "Se", "W", "Se", "Se", "W", "Se", "Se", "W", "Se", "Se", "W", "Se", "Se", "W", "Se", "Se", "W", "Se", "Se", "W", "Se", "Se", "In", "In", "In", "In", "In", "In", "In", "In", "In", "In", "In", "In", "In", "In", "In", "In", "In", "In", "In", "In", "In", "In", "In", "In", "In", "In", "In", "In", "In", "In", "In", "In", "In", "In", "In", "In", "In", "In", "In", "In", "In", "In", "In", "In", "In", "In", "In", "In", "In", "In", "In", "In", "In", "In", "In"], "positions_A": [[-11.673, -14.745, 21.972], [-11.676, -12.844, 23.64], [-11.673, -12.841, 20.312], [-13.329, -11.892, 21.974], [-13.328, -9.988, 23.642], [-13.328, -9.987, 20.313], [-14.977, -9.033, 21.975], [-14.975, -7.128, 23.64], [-14.972, -7.129, 20.311], [-8.377, -14.744, 21.973], [-8.377, -12.843, 23.642], [-8.376, -12.842, 20.309], [-10.026, -11.891, 21.975], [-10.028, -9.986, 23.642], [-10.026, -9.986, 20.318], [-11.68, -9.034, 21.976], [-11.677, -7.129, 23.642], [-11.675, -7.129, 20.314], [-13.325, -6.174, 21.974], [-13.325, -4.271, 23.64], [-13.322, -4.272, 20.308], [-5.079, -14.746, 21.974], [-5.079, -12.844, 23.642], [-5.079, -12.845, 20.309], [-6.729, -11.89, 21.974], [-6.728, -9.986, 23.642], [-6.728, -9.986, 20.311], [-8.376, -9.034, 21.976], [-8.376, -7.128, 23.64], [-8.376, -7.128, 20.318], [-10.028, -6.176, 21.975], [-10.026, -4.272, 23.641], [-10.024, -4.272, 20.312], [-6.725, -6.174, 21.972], [-6.726, -4.272, 23.639], [-6.725, -4.27, 20.312], [1.195, -7.291, 17.049], [0.28, -10.366, 17.024], [-0.023, 0.012, 16.974], [-0.873, -3.121, 16.999], [-1.777, -6.256, 16.981], [-2.74, -9.387, 16.976], [-3.869, -2.041, 16.976], [-4.739, -5.163, 16.957], [-5.709, -8.284, 16.965], [-6.926, -1.096, 16.964], [-7.775, -4.213, 16.989], [2.249, -9.35, 14.462], [-1.949, -1.039, 14.462], [-8.847, -2.078, 14.462], [0.15, -5.194, 14.462], [-0.75, -8.311, 14.462], [-4.948, 0.0, 14.462], [-2.849, -4.155, 14.462], [-3.749, -7.272, 14.462], [-4.648, -10.388, 14.462], [-5.848, -3.116, 14.462], [-6.748, -6.233, 14.462], [0.0, 0.0, 11.976], [-0.9, -3.116, 11.976], [-7.797, -4.155, 11.976], [1.2, -7.272, 11.976], [0.3, -10.388, 11.976], [-3.898, -2.078, 11.976], [-1.799, -6.233, 11.976], [-2.699, -9.35, 11.976], [-6.897, -1.039, 11.976], [-4.798, -5.194, 11.976], [-5.698, -8.311, 11.976], [-8.847, -2.078, 9.49], [0.15, -5.194, 9.49], [-6.748, -6.233, 9.49], [2.249, -9.35, 9.49], [-1.949, -1.039, 9.49], [-2.849, -4.155, 9.49], [-0.75, -8.311, 9.49], [-4.948, 0.0, 9.49], [-5.848, -3.116, 9.49], [-3.749, -7.272, 9.49], [-4.648, -10.388, 9.49], [-7.797, -4.155, 7.0], [1.2, -7.272, 7.0], [-5.698, -8.311, 7.0], [0.0, 0.0, 7.0], [-0.9, -3.116, 7.0], [-1.799, -6.233, 7.0], [0.3, -10.388, 7.0], [-3.898, -2.078, 7.0], [-4.798, -5.194, 7.0], [-2.699, -9.35, 7.0], [-6.897, -1.039, 7.0]]}, "structure_after_dft": {"cell_A": [[-9.896, 0.0, 0.0], [3.299, -11.427, 0.0], [0.0, 0.0, 30.642]], "symbols": ["W", "Se", "Se", "W", "Se", "Se", "W", "Se", "Se", "W", "Se", "Se", "W", "Se", "Se", "W", "Se", "Se", "W", "Se", "Se", "W", "Se", "Se", "W", "Se", "Se", "W", "Se", "Se", "W", "Se", "Se", "W", "Se", "Se", "In", "In", "In", "In", "In", "In", "In", "In", "In", "In", "In", "In", "In", "In", "In", "In", "In", "In", "In", "In", "In", "In", "In", "In", "In", "In", "In", "In", "In", "In", "In", "In", "In", "In", "In", "In", "In", "In", "In", "In", "In", "In", "In", "In", "In", "In", "In", "In", "In", "In", "In", "In", "In", "In", "In"], "positions_A": [[-11.668, -14.741, 21.927], [-11.673, -12.84, 23.595], [-11.673, -12.837, 20.26], [-13.325, -11.889, 21.931], [-13.326, -9.985, 23.598], [-13.327, -9.984, 20.265], [-14.973, -9.028, 21.931], [-14.97, -7.122, 23.596], [-14.97, -7.123, 20.26], [-8.37, -14.74, 21.926], [-8.372, -12.839, 23.594], [-8.373, -12.836, 20.254], [-10.022, -11.888, 21.93], [-10.025, -9.984, 23.598], [-10.026, -9.981, 20.27], [-11.678, -9.031, 21.935], [-11.675, -7.125, 23.598], [-11.674, -7.128, 20.265], [-13.32, -6.17, 21.929], [-13.319, -4.265, 23.592], [-13.318, -4.266, 20.254], [-5.075, -14.744, 21.928], [-5.077, -12.84, 23.594], [-5.077, -12.841, 20.257], [-6.725, -11.885, 21.928], [-6.725, -9.982, 23.597], [-6.726, -9.979, 20.26], [-8.374, -9.03, 21.934], [-8.373, -7.123, 23.597], [-8.375, -7.125, 20.271], [-10.025, -6.173, 21.933], [-10.023, -4.267, 23.595], [-10.022, -4.271, 20.258], [-6.721, -6.171, 21.93], [-6.722, -4.266, 23.594], [-6.722, -4.267, 20.262], [1.204, -7.272, 16.916], [0.28, -10.371, 16.922], [-0.027, 0.0, 16.913], [-0.882, -3.124, 16.915], [-1.784, -6.242, 16.916], [-2.721, -9.363, 16.92], [-3.879, -2.061, 16.915], [-4.764, -5.183, 16.911], [-5.702, -8.307, 16.908], [-6.914, -1.057, 16.907], [-7.776, -4.172, 16.922], [2.249, -9.35, 14.447], [-1.949, -1.039, 14.447], [-8.847, -2.078, 14.447], [0.15, -5.194, 14.447], [-0.75, -8.311, 14.447], [-4.948, 0.0, 14.447], [-2.849, -4.155, 14.447], [-3.749, -7.272, 14.447], [-4.648, -10.388, 14.447], [-5.848, -3.116, 14.447], [-6.748, -6.233, 14.447], [0.0, 0.0, 12.002], [-0.9, -3.116, 12.002], [-7.797, -4.155, 12.002], [1.2, -7.272, 12.002], [0.3, -10.388, 12.002], [-3.898, -2.078, 12.002], [-1.799, -6.233, 12.002], [-2.699, -9.35, 12.002], [-6.897, -1.039, 12.002], [-4.798, -5.194, 12.002], [-5.698, -8.311, 12.002], [-8.847, -2.078, 9.578], [0.15, -5.194, 9.578], [-6.748, -6.233, 9.578], [2.249, -9.35, 9.578], [-1.949, -1.039, 9.578], [-2.849, -4.155, 9.578], [-0.75, -8.311, 9.578], [-4.948, 0.0, 9.578], [-5.848, -3.116, 9.578], [-3.749, -7.272, 9.578], [-4.648, -10.388, 9.578], [-7.797, -4.155, 7.137], [1.2, -7.272, 7.137], [-5.698, -8.311, 7.137], [0.0, 0.0, 7.137], [-0.9, -3.116, 7.137], [-1.799, -6.233, 7.137], [0.3, -10.388, 7.137], [-3.898, -2.078, 7.137], [-4.798, -5.194, 7.137], [-2.699, -9.35, 7.137], [-6.897, -1.039, 7.137]]}}], "run_times": ["starting structure from the learned potential PET-MAD, 2 runs (80 to 91 atoms): 31 to 34 s each on 16 vCPUs (AMD EPYC).", "r²SCAN+rVV10 relaxation in our DFT code, 2 runs (80 to 91 atoms): 479 to 861 s each on 16 vCPUs (AMD EPYC, Intel Xeon).", "r²SCAN+rVV10 single point in our DFT code, 2 runs (80 to 91 atoms): 313 to 325 s each on 60 vCPUs (Intel Xeon).", "r²SCAN+rVV10 single points on the whole and its two parts in our DFT code, 2 runs (80 to 91 atoms): 187 to 437 s each on 16 vCPUs (AMD EPYC, Intel Xeon)."]}